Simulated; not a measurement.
{"formula": "Ca2ScPt7As3", "space_group": "I-4m2", "property": "electric field gradients and quadrupole couplings", "method": {"name": "r²SCAN", "program": "dft", "known_error": "In our tests on 74 crystals, 83 quadrupole couplings of various elements lay typically 10% from the measured ones, and within 25% four times in five, though small ones can be far off."}, "notes": ["The gradients are for atoms at rest. Vzz is the tensor's principal value of largest size. A coupling is the size of eQVzz/h, for the isotope's tabulated quadrupole moment Q (Stone, IAEA, INDC(NDS)-0833, 2021). A site's number counts its element's sites in the structure's order.", "Spin–orbit coupling is left out, which can move the gradients at and beside Pt. In our tests it moved some heavy elements' by next to nothing, and Bi's in Bi₂Se₃ by over half."], "caution": "Some of these results are doubtful; see the notes after them.", "values": {"sites": {"Ca": {"Vzz_1e21_V_per_m2": 1.02, "asymmetry": 0.76, "isotope": "43Ca", "quadrupole_coupling_size_MHz": 1.0, "highest_NQR_line_MHz": 0.201}, "Sc": {"Vzz_1e21_V_per_m2": -0.23, "asymmetry": 0.0, "isotope": "45Sc", "quadrupole_coupling_size_MHz": 1.22, "highest_NQR_line_MHz": 0.26}, "Pt1": {"Vzz_1e21_V_per_m2": null}, "Pt2": {"Vzz_1e21_V_per_m2": null}, "Pt3": {"Vzz_1e21_V_per_m2": null}, "Pt4": {"Vzz_1e21_V_per_m2": null}, "As1": {"Vzz_1e21_V_per_m2": 5.25, "asymmetry": 0.0, "Vzz_axis": "along c", "isotope": "75As", "quadrupole_coupling_size_MHz": 39.5, "highest_NQR_line_MHz": 19.8}, "As2": {"Vzz_1e21_V_per_m2": 1.81, "asymmetry": 0.26, "Vzz_axis": "at right angles to c", "isotope": "75As", "quadrupole_coupling_size_MHz": 13.6, "highest_NQR_line_MHz": 6.9}}}, "structure": {"cell": {"a": 4.094, "c": 28.344}, "sites": [["Ca", "4e", 0, 0, 0.1658], ["Sc", "2a", 0, 0, 0], ["Pt", "2b", 0, 0, 0.5], ["Pt", "4e", 0, 0, 0.2957], ["Pt", "4f", 0, 0.5, 0.0684], ["Pt", "4f", 0, 0.5, 0.5699], ["As", "2c", 0, 0.5, 0.25], ["As", "4e", 0, 0, 0.3796]], "relaxed_in": "r²SCAN", "starting_structure": "a calculated one, made by putting other elements into a structure from the Materials Project or the Crystallography Open Database and relaxing it with the learned potential PET-OMat"}, "ground_state": {"method": "r²SCAN", "program": "dft", "energy_above_hull_meV_per_atom": 0, "magnetic_order": "none"}, "notes_on_the_results": {"notes": ["In 10²¹ V/m², Vzz comes out as −7.95 (asymmetry 0.00) at Pt1, +41.1 (asymmetry 0.59) at Pt2, −2.02 (asymmetry 0.85) at Pt3 and −2.15 (asymmetry 0.44) at Pt4. That isn't given as a value, since it's what is left of large parts that cancel, on which our codes have disagreed.", "By Löwdin's projections, As1's p orbital along the axis of Vzz holds 1.24 electrons, and the two across it 1.31 each on average; As2's p orbital along the axis of Vzz holds 1.24 electrons, and the two across it 1.23 each on average. These counts move charge from anions to cations, so they compare only between sites with like neighbours, and to about 0.03 electron. In our tests an imbalance of under 0.2 electron followed the gradient poorly.", "At Ca and Sc, a coarser mesh of k-points may change the gradient by up to a quarter, or by 0.04 × 10²¹ V/m² where it is small.", "Where the asymmetry is near 1, Vzz's sign and axis say little."]}, "run_times": {"this_property": ["r²SCAN single point with electric field gradients (13 atoms, 1,024 k-points): 29 s on 16 vCPUs (AMD EPYC).", "r²SCAN single point with electric field gradients (13 atoms, 400 k-points): 47 s on 4 vCPUs (AMD EPYC).", "r²SCAN single point (13 atoms, 400 k-points): 60 s on 4 vCPUs (AMD EPYC).", "Together these used 15 vCPU-minutes."]}}